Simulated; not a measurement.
{"material": "Pnma ZrGe(110) on Cmcm ScGe₂(010)", "family": "joints between two conductors", "design": {"substrate": "ScGe2", "film": "ZrGe", "fit": 1}, "method": "One abrupt interface between two stoichiometric slabs in vacuum, at 0 K, with the film strained to the substrate. Indices are on the axes of each space group's standard setting. Each crystal was relaxed beforehand in r²SCAN+rVV10 in VASP. The learned potential PET-MAD ranked its faces and endings, and with D3 chose the arrangement, and but for magnetic metals and some other magnets set the film's thinning and inner displacements and each slab's far face, which DFT holds as they are. r²SCAN+rVV10 in our DFT code (PAW, 480 eV, dipole correction) relaxed up to 6 Å on each side of the interface, and the same atoms of each slab alone, for up to three pairs of endings. The values are those of the pair with the highest work of separation less the cost of its two cuts, which is the potential's less what the bare slabs gain in DFT.", "check_against_measurements": {"summary": "The works were compared with published values for 30 pairs. The 6 pairs of solid elements, whose values rest on estimated surface energies, were 0.27 J/m² off (root mean square), but the 24 of a metal on a carbide, nitride or boride, mostly measured as liquid drops and then raised by 28% (the median by which the solid metals' calculated surface energies exceed their liquids' measured surface tensions), were 1.3 J/m² too high on average, and their differences hardly beat predicting none (1.15 against 1.26 J/m²). The work functions of 41 faces, nearly all of elements, were 0.31 eV off, and 0.11 eV too low on average. Works between other compounds, and the distance, are unchecked. About a fifth of the library was added after this comparison: most of its magnets, ordered alloys and semimetals, every crystal of over 24 atoms, and those with Pr, Nd or a noble gas.", "properties": {"work of separation": {"bar": "missed, with an error in a change of 1.18 J/m², against a bar of 0.45 and 1.44 for predicting no change", "least_change_taken_as_resolved": "1.45 J/m²"}, "contact potential": {"bar": "missed, with an error in a change of 0.41 eV, against a bar of 0.30 and 0.82 for predicting no change", "least_change_taken_as_resolved": "0.45 eV"}}}, "warnings": ["Nothing tests how far the two crystals would react in time, or whether this interface could be grown. Other faces, endings or oxygen contents can give very different values."], "substrate": {"formula": "ScGe2", "space_group": "Cmcm", "lattice_lengths_A": [3.868, 14.955, 3.777], "face": "(010)", "cells_in_the_ending": 1, "outer_planes_before_relaxing": "Ge₂, Sc at 2.2 Å, Ge at 2.9 Å", "on_the_relaxed_bare_face": "each element's outermost atom lies at a depth of 0.0 Å for Ge and 2.2 Å for Sc", "bare_work_function_eV": 5.14}, "film": {"formula": "ZrGe", "space_group": "Pnma", "lattice_lengths_A": [7.081, 3.903, 5.399], "face": "(110)", "cells_in_the_ending": 1, "outer_planes_before_relaxing": "Zr, Ge at 0.4 Å, Ge at 0.8 Å, Zr at 1.2 Å", "on_the_relaxed_bare_face": "each element's outermost atom lies at a depth of 0.0 Å for Zr and 0.0 Å for Ge", "note": "The lattice lengths are the unstrained crystal's, and the bare levels the strained film's.", "bare_work_function_eV": 3.7}, "fit": "2 cells of ZrGe(110) on 6 of ScGe₂(010), with [001] along [101], in 87.7 Å² and 128 atoms; the film is strained by +1.4% and −1.0% in the plane and +0.1% along its normal", "values": {"work_of_separation_J_per_m2": 2.45, "shortest_distance_across_A": 2.54, "contact_potential_eV": -1.44}, "standard_errors": {"work_of_separation_J_per_m2": 0.03, "contact_potential_eV": 0.15, "shortest_distance_across_A": 0.02}, "definitions": {"work_of_separation_J_per_m2": "The energy to part the interface into two relaxed slabs, with the film still strained.", "shortest_distance_across_A": "The shortest distance between an atom of the substrate and one of the film.", "contact_potential_eV": "The film's work function less the substrate's, on the bare faces that join.", "standard_errors": "Rough allowances for tied endings, a field in a slab, charge in r²SCAN's bands or a semimetal's gap on the k-mesh. They aren't statistical, and leave out the method's own error."}, "search": ["the learned potential PET-MAD, with D3's dispersion, relaxed 32 placings of 4 pairs of endings, and has a work of separation of 2.47 J/m² for this one", "ScGe₂ ends, before relaxing and in one cell of its face, in Ge₂, Sc at 2.2 Å, Ge at 2.9 Å", "ZrGe ends, before relaxing and in one cell of its face, in Zr, Ge at 0.4 Å, Ge at 0.8 Å, Zr at 1.2 Å"], "other_endings": ["in the same DFT with ZrGe ending in Ge, Zr at 0.4 Å, Zr at 0.9 Å, Ge at 1.4 Å, which ranks 0.07 J/m² behind: contact potential −1.14 eV and work of separation 2.40 J/m², with a bare work function of 4.01 eV for ZrGe and Ge–Ge nearest across (its joined cell's furthest atom, of Ge, moved 1.78 Å; less sure, for a rearranged joined cell)", "in the same DFT with ScGe₂ ending in Sc, Ge at 0.7 Å, Ge at 2.4 Å and ZrGe ending in Ge, Zr at 0.4 Å, Zr at 0.9 Å, Ge at 1.4 Å, which ranks 0.74 J/m² behind: contact potential +1.14 eV and work of separation 1.71 J/m², with a bare work function of 2.86 eV for ScGe₂, a bare work function of 4.01 eV for ZrGe and Ge–Sc nearest across (its joined cell's furthest atom, of Zr, moved 1.75 Å; less sure, for a rearranged joined cell)", "another pair of endings ties with the first, in this ranking or in the potential's alone, so its values could have come first"], "bonding": "shortest distance across 2.54 Å (Ge–Ge, the film's atom first); contacts within 1.17 times their covalent radii and 0.7 Å of both atoms' shortest: Ge–Ge 6.8 per nm² at 2.54–2.71 Å, Zr–Ge 19.4 per nm² at 2.65–3.28 Å", "structure": {"cell_A": [[3.777, 3.868, 0.0], [-11.332, 11.604, 0.0], [0.0, 0.0, 38.4]], "symbols": "Sc Ge Ge Sc Ge Ge Sc Ge Ge Sc Ge Ge Sc Ge Ge Sc Ge Ge Sc Ge Ge Sc Ge Ge Sc Ge Ge Sc Ge Ge Sc Ge Ge Sc Ge Ge Sc Ge Ge Sc Ge Ge Sc Ge Ge Sc Ge Ge Sc Ge Ge Sc Ge Ge Sc Ge Ge Sc Ge Ge Sc Ge Ge Sc Ge Ge Sc Ge Ge Sc Ge Ge Zr Ge Ge Zr Zr Ge Ge Zr Zr Ge Ge Zr Zr Ge Ge Zr Zr Ge Ge Zr Zr Ge Ge Zr Zr Ge Ge Zr Zr Ge Ge Zr Zr Ge Ge Zr Zr Ge Ge Zr Zr Ge Ge Zr Zr Ge Ge Zr Zr Ge Ge Zr Zr Ge Ge Zr", "substrate_atoms": 72, "positions_from_the_learned_potential_A": [[-4.73, 7.74, 6.65], [-6.62, 9.67, 6.86], [-4.72, 9.67, 8.7], [-6.61, 11.6, 9.43], [-6.61, 9.67, 11.58], [-4.72, 11.6, 11.62], [-4.72, 9.67, 13.81], [-6.61, 7.74, 14.5], [-4.72, 11.59, 16.18], [-6.61, 9.65, 16.79], [-6.66, 11.48, 18.86], [-4.7, 9.67, 18.97], [-4.73, 11.6, 6.65], [-6.62, 13.54, 6.86], [-8.5, 9.67, 8.7], [-10.39, 11.6, 9.43], [-6.61, 13.54, 11.58], [-8.5, 11.6, 11.62], [-8.5, 9.67, 13.81], [-6.61, 11.6, 14.5], [-8.51, 11.62, 16.15], [-6.63, 13.56, 16.89], [-10.18, 11.6, 19.36], [-8.47, 9.65, 18.94], [-0.95, 3.87, 6.65], [-2.84, 5.8, 6.86], [-0.95, 5.8, 8.7], [-2.84, 7.73, 9.43], [-2.83, 5.8, 11.58], [-0.94, 7.74, 11.62], [-0.94, 5.8, 13.81], [-2.83, 3.87, 14.5], [-0.93, 7.73, 16.16], [-2.85, 5.82, 16.87], [-2.8, 7.86, 19.02], [-1.16, 5.8, 18.98], [-0.95, 7.74, 6.65], [-2.84, 9.67, 6.86], [-4.72, 5.8, 8.7], [-6.61, 7.73, 9.43], [-2.83, 9.67, 11.58], [-4.72, 7.74, 11.62], [-4.72, 5.8, 13.81], [-2.83, 7.74, 14.5], [-4.7, 7.74, 16.17], [-2.8, 9.68, 16.83], [-6.6, 7.65, 19.07], [-4.58, 6.09, 19.52], [-8.5, 11.6, 6.65], [0.94, 1.93, 6.86], [-8.5, 13.53, 8.7], [0.94, 3.86, 9.43], [0.94, 1.93, 11.58], [2.83, 3.87, 11.62], [-8.5, 13.54, 13.81], [-10.39, 11.6, 14.5], [2.82, 3.88, 16.19], [0.94, 1.93, 16.93], [1.1, 3.68, 19.03], [-8.35, 13.47, 19.2], [2.83, 3.87, 6.65], [0.94, 5.8, 6.86], [-0.95, 1.93, 8.7], [-2.84, 3.86, 9.43], [0.94, 5.8, 11.58], [-0.94, 3.87, 11.62], [-0.94, 1.93, 13.81], [0.94, 3.87, 14.5], [-0.94, 3.87, 16.18], [0.95, 5.82, 17.04], [-3.0, 4.08, 19.02], [-0.72, 1.69, 19.23], [-0.69, 3.29, 31.75], [0.6, 5.82, 31.71], [1.32, 1.59, 31.45], [2.54, 4.01, 30.74], [-7.53, 12.4, 30.31], [-10.02, 10.96, 30.14], [-0.1, 4.63, 29.53], [-2.5, 3.34, 29.15], [0.69, 2.09, 28.66], [2.1, 4.71, 28.17], [-8.74, 11.88, 27.9], [-7.48, 14.32, 27.47], [-0.61, 5.27, 26.92], [-3.16, 3.83, 26.52], [1.16, 3.28, 26.19], [-1.23, 2.03, 25.75], [-9.37, 12.4, 25.25], [-7.97, 15.01, 24.79], [-1.81, 4.81, 24.42], [-0.58, 7.22, 24.01], [0.69, 3.96, 23.59], [-1.87, 2.52, 23.18], [-8.93, 13.62, 22.73], [0.02, 0.73, 22.25], [-2.5, 5.18, 21.69], [-6.83, 13.63, 21.39], [-0.39, 3.36, 21.15], [0.79, 5.85, 20.79], [-6.36, 9.1, 31.75], [-5.07, 11.63, 31.71], [-4.34, 7.39, 31.45], [-3.12, 9.82, 30.74], [-1.87, 6.6, 30.31], [-4.35, 5.16, 30.14], [-5.77, 10.43, 29.53], [-8.17, 9.15, 29.15], [-4.97, 7.89, 28.66], [-3.57, 10.52, 28.17], [-3.08, 6.08, 27.9], [-1.82, 8.52, 27.47], [-6.28, 11.08, 26.92], [-8.82, 9.63, 26.52], [-4.5, 9.08, 26.19], [-6.88, 7.84, 25.78], [-3.7, 6.58, 25.26], [-2.3, 9.19, 24.81], [-7.5, 10.63, 24.39], [-6.23, 13.03, 24.06], [-4.96, 9.75, 23.61], [-7.5, 8.33, 23.24], [-3.26, 7.77, 22.75], [-5.64, 6.49, 22.29], [-8.16, 11.13, 21.48], [-1.28, 7.78, 21.26], [-6.09, 9.13, 21.19], [-4.92, 11.65, 20.95]], "relaxed_positions_A": [[-4.73, 7.74, 6.65], [-6.62, 9.67, 6.86], [-4.72, 9.67, 8.7], [-6.61, 11.6, 9.43], [-6.61, 9.67, 11.58], [-4.72, 11.6, 11.62], [-4.72, 9.67, 13.81], [-6.61, 7.74, 14.5], [-4.73, 11.59, 16.17], [-6.61, 9.64, 16.8], [-6.67, 11.48, 18.89], [-4.72, 9.66, 18.97], [-4.73, 11.6, 6.65], [-6.62, 13.54, 6.86], [-8.5, 9.67, 8.7], [-10.39, 11.6, 9.43], [-6.61, 13.54, 11.58], [-8.5, 11.6, 11.62], [-8.5, 9.67, 13.81], [-6.61, 11.6, 14.5], [-8.5, 11.62, 16.15], [-6.63, 13.56, 16.91], [-10.22, 11.59, 19.32], [-8.49, 9.63, 18.97], [-0.95, 3.87, 6.65], [-2.84, 5.8, 6.86], [-0.95, 5.8, 8.7], [-2.84, 7.73, 9.43], [-2.83, 5.8, 11.58], [-0.94, 7.74, 11.62], [-0.94, 5.8, 13.81], [-2.83, 3.87, 14.5], [-0.93, 7.73, 16.18], [-2.85, 5.84, 16.89], [-2.76, 7.9, 19.04], [-1.19, 5.77, 19.0], [-0.95, 7.74, 6.65], [-2.84, 9.67, 6.86], [-4.72, 5.8, 8.7], [-6.61, 7.73, 9.43], [-2.83, 9.67, 11.58], [-4.72, 7.74, 11.62], [-4.72, 5.8, 13.81], [-2.83, 7.74, 14.5], [-4.7, 7.74, 16.16], [-2.8, 9.68, 16.85], [-6.61, 7.67, 19.03], [-4.55, 6.17, 19.6], [-8.5, 11.6, 6.65], [0.94, 1.93, 6.86], [-8.5, 13.53, 8.7], [0.94, 3.86, 9.43], [0.94, 1.93, 11.58], [2.83, 3.87, 11.62], [-8.5, 13.54, 13.81], [-10.39, 11.6, 14.5], [2.83, 3.88, 16.19], [0.94, 1.93, 16.94], [1.08, 3.68, 19.05], [-8.37, 13.46, 19.21], [2.83, 3.87, 6.65], [0.94, 5.8, 6.86], [-0.95, 1.93, 8.7], [-2.84, 3.86, 9.43], [0.94, 5.8, 11.58], [-0.94, 3.87, 11.62], [-0.94, 1.93, 13.81], [0.94, 3.87, 14.5], [-0.94, 3.88, 16.19], [0.96, 5.81, 17.08], [-3.08, 4.11, 19.07], [-0.74, 1.7, 19.24], [-0.75, 3.31, 31.81], [0.54, 5.84, 31.76], [1.26, 1.6, 31.5], [2.48, 4.03, 30.79], [-7.59, 12.42, 30.37], [-10.08, 10.98, 30.2], [-0.16, 4.65, 29.58], [-2.56, 3.36, 29.2], [0.63, 2.11, 28.71], [2.04, 4.73, 28.22], [-8.8, 11.9, 27.95], [-7.54, 14.34, 27.53], [-0.67, 5.29, 26.97], [-3.22, 3.85, 26.57], [1.1, 3.3, 26.24], [-1.28, 2.04, 25.79], [-9.43, 12.41, 25.28], [-8.03, 14.99, 24.84], [-1.86, 4.78, 24.46], [-0.61, 7.2, 24.04], [0.63, 3.93, 23.62], [-1.91, 2.49, 23.2], [-8.96, 13.62, 22.74], [0.01, 0.69, 22.31], [-2.51, 5.15, 21.73], [-6.83, 13.59, 21.4], [-0.42, 3.34, 21.16], [0.76, 5.85, 20.79], [-6.42, 9.11, 31.81], [-5.13, 11.64, 31.76], [-4.4, 7.41, 31.5], [-3.18, 9.83, 30.79], [-1.93, 6.62, 30.37], [-4.41, 5.18, 30.2], [-5.83, 10.45, 29.58], [-8.23, 9.16, 29.2], [-5.03, 7.91, 28.71], [-3.63, 10.53, 28.22], [-3.14, 6.1, 27.95], [-1.88, 8.54, 27.53], [-6.34, 11.09, 26.97], [-8.88, 9.65, 26.57], [-4.56, 9.1, 26.24], [-6.93, 7.84, 25.82], [-3.75, 6.59, 25.3], [-2.35, 9.17, 24.87], [-7.55, 10.62, 24.43], [-6.26, 13.02, 24.09], [-5.0, 9.77, 23.65], [-7.53, 8.32, 23.27], [-3.3, 7.79, 22.79], [-5.65, 6.46, 22.37], [-8.17, 11.11, 21.48], [-1.29, 7.76, 21.31], [-6.09, 9.1, 21.22], [-4.9, 11.63, 20.98]], "largest_force_eV_per_A": 0.028}, "run_times": ["structure search with the learned potential PET-MAD and D3 (128 atoms): 171 s on 16 vCPUs (Intel Xeon).", "r²SCAN+rVV10 relaxation of a slab in our DFT code, 7 runs (56 to 128 atoms): 113 to 925 s each on 16 vCPUs (Intel Xeon).", "r²SCAN+rVV10 single point of a slab in our DFT code, 7 runs (56 to 128 atoms): 46 to 543 s each on 16 vCPUs (Intel Xeon)."]}